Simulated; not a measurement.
{"formula": "Rb3AcNp2Te6", "space_group": "C2/m", "property": "Bader charges", "method": {"name": "r²SCAN+rVV10, with Bader's analysis of the density", "program": "our DFT code", "known_error": "In our tests on over 100 crystals, our DFT code's and VASP's mean charges of an element differed by 0.01 e in the median, and by about 0.3 e at most, in perchlorates, where our DFT code's match a calculation with all the electrons."}, "notes": ["A Bader charge is not an oxidation state: in a salt it's usually smaller, and in an alloy it also counts how the atoms share the space.", "Our own script averages the atoms' charges, and gives any maximum of the density on a bond between two like atoms of a non-metal or metalloid to those atoms.", "The values leave out spin–orbit coupling.", "The remaining notes are on the crystal's structure and ground state.", "A partly filled 5f shell has several states in r²SCAN, and a calculation can end in one that is up to 0.1 eV per atom above the lowest, with another gap and another ranking of the magnetic orders.", "The ground state's moments on neptunium are the spins alone, without the orbital moments that spin–orbit coupling brings. The real moments on neptunium, and their order, may be quite different, or they may vanish.", "Spin–orbit coupling, which is left out, splits the 5f bands of neptunium, and may change the band gap markedly.", "With moments on an open 5f shell, the gap in r²SCAN+rVV10 was typically one to two thirds of HSE06's in our tests, both without spin–orbit coupling, which may narrow them.", "r²SCAN+rVV10 can choose the wrong magnetic order, or give one to a crystal that really has none."], "caution": "The crystal's structure or ground state is in some doubt; see the notes after the results.", "structure": {"cell": {"a": 8.119, "b": 14.094, "c": 8.865, "beta": 107.95}, "sites": [["Rb", "2a", 0, 0, 0], ["Rb", "4g", 0, 0.3369, 0], ["Ac", "2d", 0, 0.5, 0.5], ["Np", "4h", 0, 0.1673, 0.5], ["Te", "4i", 0.2234, 0, 0.7085], ["Te", "8j", 0.243, 0.3275, 0.7103]], "relaxed_in": "r²SCAN+rVV10", "starting_structure": "a calculated one from the Alexandria database"}, "values": {"mean_charges_e": {"Rb": 0.78, "Ac": 1.91, "Np": 1.7, "Te": -1.28}, "mean_basin_volumes_Å3": {"Rb": 30.2, "Ac": 27.6, "Np": 24.5, "Te": 52.6}}, "ground_state": {"method": "r²SCAN+rVV10", "program": "our DFT code", "energy_above_hull_meV_per_atom": 5, "magnetic_order": "ferromagnetic", "kind_of_order_is_decided_in_this_method": false}, "notes_on_the_results": {"notes": ["The remaining notes are on the crystal's structure and ground state.", "The magnetic order is undecided, since the states that were compared may fill their orbitals differently.", "The gap depends on the magnetic order: on the k-points of the final runs in r²SCAN+rVV10, an order with opposed spins at +2.2 meV per Np has a gap about 0.3 eV wider than the given order's."]}, "run_times": {"this_property": ["Our DFT code, r²SCAN+rVV10 single point with Bader charges (12 atoms, 128 k-points, spin-polarised): 12 min on 16 vCPUs (Intel Xeon)."]}}